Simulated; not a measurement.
{"material": "amorphous SiO₂/largely crystalline HfO₂ with an oxide layer of 75% Sn and 25% La", "family": "dipole layers between amorphous silica and largely crystalline hafnia", "design": {"dopant": "Sn", "codopant": "La", "share": 25}, "added_cations_1e14_per_cm2": {"La": 1.81, "Sn": 5.44}, "method": "Learned potentials made this structure. NEP89 quenched the two films, and PET-MAD relaxed them, and then, with every mass set to 25 u, melted the middle of the stack at 5000 K, held it at 3200 K for 4.5 ps, cooled it to 1400 K in 9 ps and then to 100 K, and relaxed it. r²SCAN at 500 eV (PAW, Γ point, dipole correction) then relaxed it for up to 12 steps, towards 0.12 eV/Å. Atoms tagged 0 stayed where the potentials put them, and those tagged 2 moved as one body. The undoped stacks' and crystalline oxides' values were calculated beforehand in the DFT code, with the same PAW files. A threshold shift is the vacuum step of a blank, which is the same stack with a layer of HfO₂, less this stack's.", "check_against_measurements": "This method missed its check: for six elements, differences between mean shifts were 0.32 V off, where 0.25 was allowed and predicting no change gives 0.44. That supports a large change's direction, and not its size. The other quantities are unchecked. No measured shift was compared for Sn.", "limits": "There is no silicon channel, gate metal or fixed charge, and the layer was put at the interface by hand. The potentials have no explicit long-range electrostatics. PET-MAD's energies favour large dipoles more than r²SCAN's do, so it probably exaggerates differences between layers. The slab's free faces can set its gap. The melt's height is fixed by an assumed volume for each oxide, which the added thickness mostly repeats.", "note": "This is one small glass. Its step scatters from glass to glass by 0.6 to 1.2 V, depending on the layer, so only the mean of many is a prediction. A state's shares are as the DFT code divides it among the atoms, and another division would give other shares.", "zero_of_the_shifts": "The blank only adds HfO₂ to HfO₂, which should shift nothing, yet its vacuum step lies 0.26 ± 0.05 V from that of the stack with no layer, for an unknown cause. So the zero of these shifts is unsure by about that much, and those from the blank were mostly more negative than the measured ones. This layer's mean shift is negative from the blank and positive from the stack with no layer, so the calculation doesn't show which way it moves a threshold.", "threshold_shift_of_all_cells_V": {"mean": -0.218, "standard_error": 0.074, "cells": 124, "mean_from_the_stack_with_no_layer": 0.048}, "r2SCAN": {"vacuum_step_hafnia_less_silica_eV": -1.73, "slab_gap_eV": 3.039, "highest_filled_state_shares": {"O": 0.97, "Si": 0.0, "Hf": 0.01, "Sn": 0.02, "La": 0.0}, "lowest_empty_state_shares": {"O": 0.59, "Si": 0.04, "Hf": 0.04, "Sn": 0.32, "La": 0.01}, "threshold_shift_V": 0.205, "largest_force_left_eV_per_angstrom": 0.089, "dopants": {"La": {"effective_coordination_number": 5.0, "oxygen_bond_angstrom": 2.405, "share_of_its_oxygens_on_Si": 0.64, "share_of_its_oxygens_on_Hf": 0.36}, "Sn": {"effective_coordination_number": 4.7, "oxygen_bond_angstrom": 2.018, "share_of_its_oxygens_on_Si": 0.54, "share_of_its_oxygens_on_Hf": 0.5}}, "Si_O_Si_bridges": 38, "oxygens_on_one_Si": 20, "O_O_bonds": 0}, "structure_from_the_learned_potentials": {"cell_angstrom": [10.5, 10.5, 29.0], "elements": "O Si Si O O O Si O O O O Si O Si Si O Si Si O O O Si Si O O O O O O O O O Si O O O Si Si O O O Si O O O O Si O Si O Si O O O O Si O O Si Si O O Si Si O O Si O Si O O O Hf O O Hf O O Hf O O O Hf Hf Hf O O Hf O O Hf O O Hf O O O Hf O O O O O O Hf Hf O O O O O O O O O O O Hf Hf O O O O O O Hf Hf O O Hf O O Hf Hf Hf O O O O Hf O Hf Hf Hf O O O Sn O La Sn O Sn O O Sn O La O O O O O Sn O Sn O", "tags": "11011110011110101111101110110111100101000000001100000110011111001001000012212211222112212211122211111112211121121222122111212212221122222111122111111111111111111111111", "positions_angstrom": [[1.643, 2.688, 9.628], [1.9, 8.178, 9.367], [0.545, 3.571, 8.802], [1.02, 3.406, 12.092], [10.103, 4.25, 9.951], [7.561, 10.483, 15.435], [4.936, 1.831, 11.391], [4.433, 6.752, 5.215], [5.133, 9.379, 5.711], [0.611, 8.151, 10.359], [4.851, 5.476, 9.453], [8.642, 4.794, 10.429], [6.85, 7.097, 12.891], [8.955, 9.348, 6.851], [4.25, 9.215, 11.194], [5.259, 4.156, 5.271], [4.097, 4.876, 14.467], [1.638, 0.106, 15.729], [2.636, 5.438, 13.987], [5.37, 1.948, 9.839], [3.68, 3.603, 15.444], [8.358, 6.497, 8.105], [10.18, 7.991, 11.698], [6.166, 2.279, 12.319], [5.31, 4.611, 13.467], [4.256, 7.725, 7.652], [8.725, 6.312, 9.712], [8.456, 4.412, 12.027], [6.817, 6.023, 8.029], [4.502, 0.273, 11.549], [8.588, 8.347, 11.448], [7.281, 10.413, 9.834], [6.318, 0.978, 8.997], [9.848, 2.943, 7.828], [9.446, 10.3, 8.065], [0.014, 6.543, 12.391], [4.066, 5.213, 5.649], [2.025, 2.452, 11.209], [5.896, 3.523, 7.681], [5.955, 1.586, 5.756], [10.474, 4.151, 5.538], [6.244, 3.152, 6.135], [1.408, 8.662, 7.888], [2.59, 8.597, 5.648], [10.284, 9.016, 5.926], [8.441, 7.936, 7.425], [6.293, 10.098, 14.435], [9.538, 1.21, 10.399], [6.064, 0.06, 6.369], [7.864, 3.404, 5.949], [1.165, 8.214, 6.355], [2.559, 4.74, 5.201], [1.379, 4.453, 7.704], [7.645, 1.7, 8.365], [3.586, 2.738, 11.55], [1.242, 4.994, 6.153], [0.971, 6.608, 6.184], [2.508, 6.663, 9.252], [7.044, 8.437, 12.007], [8.661, 0.672, 9.193], [5.704, 8.485, 11.025], [7.241, 4.195, 9.814], [9.262, 3.897, 6.613], [3.867, 6.323, 8.442], [3.155, 9.061, 9.984], [5.434, 0.229, 7.869], [4.122, 8.143, 6.054], [3.011, 0.612, 16.375], [6.134, 4.733, 8.742], [9.126, 5.378, 7.255], [7.634, 10.082, 6.212], [3.843, 5.244, 7.248], [4.674, 1.76, 16.22], [5.501, 7.852, 21.982], [5.499, 0.075, 21.789], [7.095, 3.639, 13.434], [9.0, 7.852, 21.981], [7.252, 5.366, 23.743], [2.139, 5.817, 19.387], [3.435, 4.14, 19.609], [9.003, 0.075, 21.789], [0.25, 2.925, 23.793], [9.0, 4.073, 23.37], [9.206, 3.856, 19.18], [7.088, 9.206, 17.174], [3.749, 5.366, 23.744], [8.998, 2.601, 21.981], [5.503, 7.871, 19.66], [3.749, 8.174, 23.796], [7.25, 2.924, 23.799], [10.088, 0.2, 18.506], [10.259, 2.001, 19.614], [7.271, 4.198, 19.535], [9.002, 9.322, 23.372], [0.251, 8.174, 23.795], [0.251, 0.116, 23.746], [9.005, 3.631, 17.116], [2.002, 2.566, 19.353], [6.368, 2.787, 15.522], [7.318, 7.047, 20.169], [8.952, 8.861, 18.011], [8.327, 0.935, 17.737], [2.138, 7.886, 18.53], [0.249, 5.366, 23.744], [2.001, 4.072, 23.37], [9.201, 7.619, 19.561], [3.84, 6.745, 20.184], [7.72, 5.135, 14.848], [7.25, 0.115, 23.746], [3.834, 1.665, 20.203], [5.144, 2.454, 18.147], [9.002, 5.326, 21.786], [1.882, 2.759, 17.448], [2.001, 0.075, 21.789], [5.501, 5.326, 21.787], [5.501, 2.601, 21.983], [6.738, 1.715, 20.161], [5.501, 4.072, 23.37], [7.25, 6.737, 22.27], [0.682, 3.444, 14.67], [0.259, 5.82, 15.443], [1.705, 0.459, 19.007], [2.001, 2.6, 21.981], [1.287, 0.809, 14.274], [3.75, 2.925, 23.796], [3.75, 1.486, 22.272], [5.479, 3.444, 19.879], [7.251, 8.174, 23.797], [1.999, 5.326, 21.787], [2.001, 9.322, 23.371], [10.483, 9.28, 19.934], [4.12, 9.431, 19.736], [0.249, 6.736, 22.269], [5.501, 9.322, 23.372], [0.249, 1.486, 22.27], [2.0, 7.852, 21.979], [3.75, 0.116, 23.747], [5.805, 8.698, 15.188], [5.098, 0.643, 14.523], [2.068, 9.278, 19.94], [5.552, 7.745, 17.698], [7.249, 1.486, 22.272], [3.75, 6.737, 22.269], [5.398, 0.536, 19.278], [6.729, 9.479, 19.243], [0.146, 9.252, 12.663], [2.035, 9.098, 15.078], [0.728, 4.995, 13.399], [3.46, 8.668, 12.532], [9.927, 1.361, 12.59], [6.51, 6.794, 14.777], [8.578, 2.397, 14.201], [2.006, 9.846, 13.088], [0.402, 6.742, 20.215], [1.68, 0.907, 11.671], [9.001, 5.645, 16.357], [7.849, 7.352, 16.177], [3.392, 7.818, 16.574], [6.947, 9.764, 12.978], [0.755, 4.269, 19.448], [5.559, 0.138, 17.254], [0.346, 0.122, 16.669], [4.709, 6.13, 15.379], [1.742, 4.211, 16.153], [2.414, 5.657, 17.331], [8.083, 1.986, 16.104], [9.266, 5.896, 18.341]]}, "structure_after_r2SCAN": {"cell_angstrom": [10.5, 10.5, 29.0], "elements": "O Si Si O O O Si O O O O Si O Si Si O Si Si O O O Si Si O O O O O O O O O Si O O O Si Si O O O Si O O O O Si O Si O Si O O O O Si O O Si Si O O Si Si O O Si O Si O O O Hf O O Hf O O Hf O O O Hf Hf Hf O O Hf O O Hf O O Hf O O O Hf O O O O O O Hf Hf O O O O O O O O O O O Hf Hf O O O O O O Hf Hf O O Hf O O Hf Hf Hf O O O O Hf O Hf Hf Hf O O O Sn O La Sn O Sn O O Sn O La O O O O O Sn O Sn O", "tags": "11011110011110101111101110110111100101000000001100000110011111001001000012212211222112212211122211111112211121121222122111212212221122222111122111111111111111111111111", "positions_angstrom": [[1.67, 2.716, 9.581], [1.897, 8.214, 9.361], [0.545, 3.571, 8.802], [1.015, 3.506, 11.999], [10.11, 4.295, 9.923], [7.377, 10.8, 15.298], [4.919, 1.951, 11.332], [4.433, 6.752, 5.215], [5.133, 9.379, 5.711], [0.59, 8.244, 10.318], [4.85, 5.471, 9.453], [8.66, 4.851, 10.404], [6.836, 7.324, 12.797], [8.955, 9.348, 6.851], [4.17, 9.351, 11.169], [5.259, 4.156, 5.271], [3.906, 5.15, 14.256], [1.402, 0.526, 15.57], [2.439, 5.683, 13.758], [5.359, 2.028, 9.779], [3.48, 3.934, 15.3], [8.358, 6.497, 8.105], [10.091, 8.162, 11.6], [6.156, 2.449, 12.227], [5.128, 4.803, 13.289], [4.256, 7.725, 7.652], [8.729, 6.361, 9.706], [8.541, 4.505, 12.017], [6.817, 6.023, 8.029], [4.472, 0.403, 11.494], [8.518, 8.535, 11.302], [7.284, 10.514, 9.847], [6.306, 1.027, 8.969], [9.848, 2.943, 7.828], [9.446, 10.3, 8.065], [-0.161, 6.71, 12.295], [4.066, 5.213, 5.649], [2.028, 2.535, 11.161], [5.896, 3.523, 7.681], [5.955, 1.586, 5.756], [10.474, 4.151, 5.538], [6.244, 3.152, 6.135], [1.408, 8.662, 7.888], [2.59, 8.597, 5.648], [10.284, 9.016, 5.926], [8.441, 7.936, 7.425], [6.154, 10.391, 14.25], [9.539, 1.355, 10.288], [6.064, 0.06, 6.369], [7.864, 3.404, 5.949], [1.165, 8.214, 6.355], [2.559, 4.74, 5.201], [1.379, 4.453, 7.704], [7.624, 1.714, 8.283], [3.576, 2.853, 11.512], [1.242, 4.994, 6.153], [0.971, 6.608, 6.184], [2.527, 6.7, 9.279], [6.989, 8.653, 11.881], [8.658, 0.734, 9.133], [5.612, 8.622, 10.964], [7.256, 4.226, 9.827], [9.262, 3.897, 6.613], [3.867, 6.323, 8.442], [3.107, 9.152, 9.953], [5.434, 0.229, 7.869], [4.122, 8.143, 6.054], [2.757, 1.142, 16.148], [6.134, 4.733, 8.742], [9.126, 5.378, 7.255], [7.634, 10.082, 6.212], [3.843, 5.244, 7.248], [4.51, 2.091, 15.99], [5.245, 8.312, 21.747], [5.244, 0.536, 21.553], [6.942, 3.885, 13.354], [8.744, 8.312, 21.745], [6.996, 5.826, 23.508], [1.882, 6.207, 19.175], [3.181, 4.55, 19.399], [8.747, 0.535, 21.554], [-0.006, 3.385, 23.558], [8.745, 4.533, 23.135], [8.962, 4.244, 19.08], [6.866, 9.546, 16.992], [3.494, 5.826, 23.508], [8.743, 3.061, 21.745], [5.252, 8.285, 19.46], [3.494, 8.634, 23.56], [6.994, 3.384, 23.564], [9.869, 0.6, 18.352], [10.062, 2.372, 19.531], [7.009, 4.622, 19.33], [8.746, 9.782, 23.137], [-0.005, 8.634, 23.56], [-0.004, 0.577, 23.511], [8.799, 3.972, 17.01], [1.745, 2.95, 19.19], [6.229, 3.088, 15.317], [7.065, 7.472, 19.948], [8.73, 9.257, 17.824], [8.085, 1.319, 17.633], [1.88, 8.296, 18.267], [-0.006, 5.827, 23.508], [1.745, 4.532, 23.135], [8.959, 8.022, 19.36], [3.554, 7.203, 19.956], [7.523, 5.423, 14.748], [6.994, 0.575, 23.511], [3.605, 2.094, 19.97], [4.922, 2.833, 17.905], [8.746, 5.786, 21.551], [1.508, 3.158, 17.309], [1.746, 0.535, 21.554], [5.245, 5.786, 21.552], [5.245, 3.061, 21.748], [6.498, 2.139, 19.943], [5.245, 4.533, 23.135], [6.994, 7.197, 22.035], [0.494, 3.684, 14.528], [0.065, 6.066, 15.323], [1.476, 0.834, 18.794], [1.745, 3.061, 21.746], [1.062, 1.087, 14.068], [3.495, 3.385, 23.561], [3.494, 1.946, 22.036], [5.22, 3.855, 19.628], [6.995, 8.634, 23.562], [1.744, 5.786, 21.552], [1.745, 9.782, 23.136], [10.253, 9.68, 19.749], [3.878, 9.851, 19.525], [-0.006, 7.196, 22.034], [5.246, 9.783, 23.137], [-0.007, 1.946, 22.035], [1.744, 8.313, 21.744], [3.495, 0.576, 23.512], [5.639, 8.999, 15.002], [4.94, 0.926, 14.31], [1.834, 9.643, 19.721], [5.334, 8.093, 17.506], [6.994, 1.947, 22.037], [3.494, 7.197, 22.034], [5.165, 0.941, 19.066], [6.482, 9.874, 19.047], [0.045, 9.402, 12.582], [1.856, 9.489, 15.019], [0.545, 5.131, 13.188], [3.355, 8.869, 12.523], [9.792, 1.63, 12.48], [6.346, 7.094, 14.65], [8.455, 2.663, 14.101], [1.869, 10.057, 12.996], [0.182, 7.186, 19.991], [1.661, 0.995, 11.559], [8.813, 5.963, 16.228], [7.666, 7.666, 16.047], [3.194, 8.105, 16.374], [6.88, 9.994, 12.842], [0.5, 4.673, 19.304], [5.32, 0.48, 17.048], [0.086, 0.564, 16.479], [4.52, 6.429, 15.129], [1.53, 4.552, 15.972], [2.226, 6.002, 17.14], [7.944, 2.314, 15.979], [9.029, 6.264, 18.205]]}, "run_times": ["melt and quench of 2 cells with the learned potential PET-MAD, 64 runs (167 atoms): 2,199 to 6,487 s each on 4 vCPUs (AMD EPYC, Intel Xeon).", "r²SCAN relaxation, 127 runs (167 atoms): 126 to 1,233 s each on 16 vCPUs (AMD EPYC, Intel Xeon).", "HSE06 single point, 4 runs (167 atoms): 661 to 1,401 s each on 16 vCPUs (AMD EPYC, Intel Xeon)."]}